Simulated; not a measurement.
{"formula": "Ag2TiTeO6", "space_group": "R3", "property": "dielectric response", "method": {"name": "r²SCAN perturbation theory, at 0 K", "program": "dft", "known_error": "In our tests against measurements, in r²SCAN, electronic permittivities over 5, in transition metals' compounds, were typically 16% too high (12 crystals), and static ones under 20 in those compounds were 13% off (10, mostly measured at room temperature)."}, "notes": ["In our tests on crystals that have gaps under 1.5 eV and no Pb or Bi, the electronic permittivity was up to 40% off.", "The indices and the reflectance, at normal incidence, hold well below the gap and above the vibrations, and the polarisability is by Clausius and Mossotti's relation. A single permittivity is a mean over directions, and the single index and the reflectance follow from the mean electronic permittivity. The principal indices are listed lowest first, and the birefringence is their spread.", "Tensors have x along a and y in the plane of a and b, and a Born tensor is that of the atom at its site's listed position, with a row for each direction of the field. An element's sites are numbered in the structure's order.", "The listed frequencies are harmonic, at Γ and transverse, with each degenerate set given once. Stability away from Γ wasn't calculated.", "The static permittivity is for a cell that keeps its shape, so it leaves out any part from a piezoelectric strain.", "The values leave out spin–orbit coupling.", "The remaining notes are on the crystal's structure and ground state.", "r²SCAN puts Cu's and Ag's filled d levels too high, so such a compound's gap is typically 0.8 to 1.5 eV too narrow, and can close."], "caution": "Some of these results are doubtful; see the notes after them.", "values": {"static_permittivity": 14.1, "electronic_permittivity": 5.12, "ionic_permittivity": 9.02, "refractive_index": 2.26, "principal_refractive_indices": [2.175, 2.305, 2.305], "birefringence": 0.131, "reflectance_below_the_gap": 0.15, "electronic_polarisability_Å3_per_formula_unit": 18.2, "static_permittivity_tensor": [[15.8, 0, 0], [0, 15.8, 0], [0, 0, 10.8]], "electronic_permittivity_tensor": [[5.31, 0, 0], [0, 5.31, 0], [0, 0, 4.73]], "born_charges_e": [{"site": "Ag1", "mean": 1.43, "tensor": [[1.32, 0.03, 0], [-0.03, 1.32, 0], [0, 0, 1.64]]}, {"site": "Ag2", "mean": 1.42, "tensor": [[1.29, 0.01, 0], [-0.01, 1.29, 0], [0, 0, 1.68]]}, {"site": "Ti", "mean": 5.0, "tensor": [[5.72, -0.1, 0], [0.1, 5.72, 0], [0, 0, 3.56]]}, {"site": "Te", "mean": 5.02, "tensor": [[5.86, -0.01, 0], [0.01, 5.86, 0], [0, 0, 3.34]]}, {"site": "O1", "mean": -2.05, "tensor": [[-2.47, -0.69, 0.03], [-0.8, -2.06, -0.46], [0.08, -0.39, -1.64]]}, {"site": "O2", "mean": -2.23, "tensor": [[-2.65, 0.98, -0.2], [1.05, -2.29, 0.51], [-0.03, 0.5, -1.77]]}], "infrared_active_frequencies_cm-1": [77, 85, 90, 115, 160, 199, 273, 285, 309, 345, 413, 483, 530, 535, 582, 643, 651, 669], "permittivity_that_each_adds": [0.14, 0.02, 1.49, 1.43, 0.01, 0.11, 0.0, 0.0, 2.08, 0.41, 1.25, 1.22, 0.29, 0.23, 0.26, 0.0, 0.07, 0.02], "other_optical_frequencies_cm-1": [], "highest_polar_longitudinal_frequency_cm-1": 688}, "structure": {"cell": {"a": 5.242, "c": 16.59}, "sites": [["Ag", "3a", 0, 0, 0], ["Ag", "3a", 0, 0, 0.2819], ["Ti", "3a", 0, 0, 0.4804], ["Te", "3a", 0, 0, 0.7997], ["O", "9b", 0.0032, 0.3928, 0.0721], ["O", "9b", 0.0588, 0.7121, 0.5368]], "relaxed_in": "r²SCAN", "starting_structure": "a calculated one, made by putting other elements into a structure from the Materials Project or the Crystallography Open Database and relaxing it with the learned potential PET-OMat"}, "ground_state": {"method": "r²SCAN", "program": "dft", "energy_above_hull_meV_per_atom": 0, "magnetic_order": "none"}, "notes_on_the_results": {"notes": ["The k-mesh may be coarse for the vibrations. It wasn't refined further, since a small error in their forces would change the static permittivity by under 4%.", "The least direct gap is only 1.33 eV in r²SCAN, whose gaps are usually too narrow, so the electronic permittivity and the figures that grow with it may be too large. In our tests r²SCAN's ε∞ was 7% above measurement in GaAs, but 29% in Cu₂O, whose band edge has d states.", "Of the 9.02 that the ions add to the mean permittivity, 2.08 comes from the vibration at 309 cm⁻¹ (kinetic energy 83% O), 1.49 from that at 90 cm⁻¹ (58% Ag, 20% Te and 14% O) and 1.43 from that at 115 cm⁻¹ (48% Ag, 30% Te and 22% O). The lowest vibration that adds 0.1 or more is at 77 cm⁻¹ (97% Ag), and adds 0.14. The polar vibrations' mean frequency, weighted by what each adds and taken over inverse squares, is 158 cm⁻¹.", "The lowest optical vibration's kinetic energy is 97% Ag, and the highest one's 99% O.", "The stiffness against its softest strain is too small, or too uncertain, to tell whether the structure is mechanically stable."]}, "run_times": {"this_property": ["r²SCAN DFPT Γ-point phonons, permittivity and Born charges with their ground state (10 atoms, 196 k-points, further k-points of its own for the field's response): 61 s on 16 vCPUs (AMD EPYC)."]}}